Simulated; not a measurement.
{"formula": "LuCrPoO6", "space_group": "P-31c", "property": "magnetocrystalline anisotropy and orbital moments", "method": {"name": "r²SCAN with spin–orbit coupling, in the projected form, by second variation", "program": "dft", "known_error": "On insulators with first-row d³ or high-spin d⁵ ions in our tests, it missed the measured anisotropy by up to 0.35 meV per magnetic atom. On eight of those in the DFT code, second variation missed by up to 0.13 meV, which was half of that crystal's measured value, and gave the wrong sign for one with a tiny anisotropy. r²SCAN has no unique form for spins that can tilt. On 60 random magnets with small cells, in the DFT code but with older PAW data and coarser k-meshes, the spin–orbit part in its multicollinear form, which we trust less, differed from the projected form's by a median of 21%, and had the other sign for 6. In the projected form, second variation came within 10% of self-consistent runs for 56 of the 58 of those that had both."}, "notes": ["These values belong to the calculated collinear order, which may well not be the real one, and another order would have others.", "With so heavy an element, second variation can be a third off a self-consistent result.", "The anisotropy is for 0 K, and includes the dipolar energy. We haven't tested the orbital moments against measurements.", "The remaining notes are on the crystal's structure and ground state.", "Nearly all the compounds of Po from which the hull is built are copies of like elements' compounds, so a missing competing phase is likelier than usual.", "r²SCAN can choose the wrong magnetic order, or give one to a crystal that really has none."], "caution": "The crystal's structure or ground state is in some doubt; see the notes after the results.", "values": {"anisotropy_constant_MJ_per_m3": 0.18, "anisotropy_energy_meV_per_magnetic_atom": 0.13, "easy_axis": "[0.21 0 1]", "hard_axis": "[1 0 −0.07]", "direction_is_clear_of_the_known_error": false, "orbital_moments_μB": {"spins along [0.21 0 1]": {"Cr": -0.028}, "spins along [120]": {"Cr": -0.03}}}, "structure": {"cell": {"a": 5.243, "c": 9.454}, "sites": [["Lu", "2b", 0, 0, 0], ["Cr", "2c", "1/3", "2/3", 0.25], ["Po", "2d", "2/3", "1/3", 0.25], ["O", "12i", -0.0204, 0.3418, 0.6354]], "relaxed_in": "r²SCAN", "starting_structure": "a guess, made by putting other elements into another crystal's structure, with its cell estimated from like compounds, by learned potentials and a fit to DFT's volumes"}, "ground_state": {"method": "r²SCAN", "program": "dft", "energy_above_hull_meV_per_atom": 130, "magnetic_order": "antiferromagnetic"}, "notes_on_the_results": {"notes": ["In the calculated order, spins are opposed in 2/3 of the Cr–Cr pairs at 5.24 Å and in 1/3 at 5.61 Å. The real crystal's pattern can be another.", "Spin–orbit coupling is added to the collinear state by second variation. In r²SCAN the spin moments within atomic spheres are Cr ±2.09, O 0.00 μB. Without spin–orbit coupling, and on a rough k-mesh, the gap is about 0.7 eV.", "The easiest direction comes out as [0.21 0 1]. Spins along [120] cost 0.127 meV per magnetic atom more, and along [1 0 −0.07], the hardest, 0.173. The barrier between the first two is K = 0.181 MJ/m³, to within about 0.001 from the k-points and their smearing. In our tests on insulators semilocal functionals have missed by as much as this K, so which direction is easiest is in some doubt. The order has less symmetry than the crystal, and this is for the domain whose spins are reversed by the shortest step along [110] and kept by that along a.", "In meV per magnetic atom, the energy along [120] less that along [0.21 0 1] is made of +0.113 from spin–orbit coupling in second variation and +0.014 from the dipolar fields between the atoms (without a sample's shape). Half the change in each element's spin–orbit energy is Lu −0.012, Cr +0.054, Po +0.087, O +0.000. That splits what two elements cause together equally between them, and would add up to the first part if second order were exact.", "Orbital moments are means over a site's atoms, projected on orthogonalised (Löwdin) atomic orbitals, in second variation, and positive where parallel to the atom's spin.", "The dipolar part is summed over the spin density of the run without spin–orbit coupling. It leaves out each atom's field on itself, taking an atom to be all the points that lie nearest to it. With touching spheres as the atoms, it would be +0.016 meV per magnetic atom, in place of +0.014.", "In its projected form, r²SCAN sees the spin density only along the direction that is being tested, so a tilt of the spins away from that direction has no exchange field.", "The finest k-mesh has 360 points, with a smearing of 0.05 eV. The directions are compared by their free energies at that smearing. The PAW data and the cutoff, of 594 eV, are the defaults of the DFT code.", "The remaining notes are on the crystal's structure and ground state.", "A non-collinear magnetic order, of which none was calculated, is likely to be lower.", "The ground state's band edges weren't searched for again with spin–orbit coupling, so its gap with that may be too wide.", "Without a U, the gap in r²SCAN of a compound with moments on an open d shell can be several times too narrow."]}, "run_times": {"this_property": ["r²SCAN single point (36 atoms, 45 k-points, spin-polarised): 38 s on 8 vCPUs (Intel Xeon).", "NumPy and SciPy, dipolar sum over the spin density: 20 s on 8 vCPUs (Intel Xeon).", "r²SCAN single point with force-theorem magnetic anisotropy, continued from the converged state (36 atoms, 45 k-points, 360-point k-mesh for the non-self-consistent bands, spin-polarised): 9.1 min on 8 vCPUs (Intel Xeon).", "Together these used 81 vCPU-minutes."]}}